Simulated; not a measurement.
{"formula": "Ba2Ge3", "space_group": "Cmcm", "property": "relaxed structure and formation energy", "method": {"name": "r²SCAN", "program": "dft", "known_error": "On alloys and other crystals with few anions or none in our tests, it missed measured formation enthalpies by 0.05 eV per atom and volumes by 1.5% on average. Its competing phases and elements may have used any of our builds. Put on one zero, their energies agreed within 0.13 meV per atom in nine of ten, but about one magnetic run in fifty ended in another state."}, "notes": ["A learned potential took the relaxation's first steps, and DFT finished it. No distortion of lower symmetry was looked for, except any that an order of spins or orbitals brings, so the crystal may be unstable against one.", "The hull is built from a list of measured and predicted phases of these elements, in the same method. Most of those were relaxed by a learned potential and then loosely by DFT, which in a few left the potential's cell as it was.", "The states at the Fermi level are averaged over about 0.1 eV.", "A label such as Ba1 counts that element's sites, in the structure's order.", "The formation energy is relative to bcc Ba and diamond Ge."], "structure": {"cell": {"a": 5.026, "b": 27.393, "c": 4.366}, "sites": [["Ba", "4c", 0, 0.0707, 0.25], ["Ba", "4c", 0, 0.7995, 0.25], ["Ge", "4c", 0, 0.3831, 0.25], ["Ge", "4c", 0, 0.4771, 0.25], ["Ge", "4c", 0, 0.6694, 0.25]], "relaxed_in": "r²SCAN", "before_relaxation": {"source": "a calculated one from the Alexandria database", "space_group": "Cmcm", "cell": {"a": 5.024, "b": 28.088, "c": 4.373}, "sites": [["Ba", "4c", 0, 0.0713, 0.25], ["Ba", "4c", 0, 0.7988, 0.25], ["Ge", "4c", 0, 0.3818, 0.25], ["Ge", "4c", 0, 0.4759, 0.25], ["Ge", "4c", 0, 0.6711, 0.25]]}}, "values": {"formation_energy_eV_per_atom": -0.606, "energy_above_hull_meV_per_atom": 64, "cohesive_energy_eV_per_atom": 3.75, "band_gap_eV": 0.0, "states_at_fermi_level_per_eV_per_atom": 0.56, "unenhanced_sommerfeld_coefficient_mJ_per_K2_per_mol_of_atoms": 1.33, "density_g_per_cm3": 5.44, "volume_Å3_per_atom": 30.05, "magnetic_order": "none", "dimensions_of_bonding": 3, "is_polar": false, "nearest_neighbours_Å": {"Ge–Ge": 2.52, "Ba–Ge": 3.4}, "neighbours": {"Ba1": "12 Ge at 3.56 to 3.69 Å and 6 Ba (2 at 4.17, 2 at 4.37 and 2 at 4.45 Å)", "Ba2": "7 Ge (2 at 3.40, 4 at 3.44 and 1 at 3.56 Å) and 8 Ba (2 at 4.17, 4 at 4.29 and 2 at 4.37 Å)", "Ge1": "3 Ge (1 at 2.57 and 2 at 2.61 Å) and 6 Ba (2 at 3.40 and 4 at 3.56 Å)", "Ge2": "3 Ge (2 at 2.52 and 1 at 2.57 Å) and 6 Ba (4 at 3.58 and 2 at 3.59 Å)", "Ge3": "2 Ge at 2.61 Å (113° apart) and 7 Ba (4 at 3.44, 1 at 3.56 and 2 at 3.69 Å)"}, "lowest_mixture_of_other_formulas": [{"formula": "Ba3Ge4", "space_group": "P4_2/mnm", "share_of_atoms": 0.7, "formation_energy_eV_per_atom": -0.687, "structure_is_from": "the Materials Project"}, {"formula": "BaGe2", "space_group": "Pnma", "share_of_atoms": 0.3, "formation_energy_eV_per_atom": -0.631, "structure_is_from": "the Materials Project"}], "energy_above_that_mixture_meV_per_atom": 64}, "notes_on_the_results": {"notes": ["The Ba₃Ge₄ in the mixture lies 2 meV per atom below a measured form, which is in space group Cmmm (COD 1537183).", "Learned potentials relaxed some other structures of this formula and put them higher, and DFT didn't calculate them, so one may still be lower. The nearest is in space group Imm2, and is estimated to lie about 45 meV per atom higher.", "The relaxed crystal is itself among the listed phases, one from Alexandria.", "No lower state came from starting with parallel or opposed spins."]}, "run_times": {"relaxation_and_ground_state": ["The learned potential PET-MAD, first guess at the structure, which DFT may not use (10 atoms): 20 s on 4 vCPUs (AMD EPYC).", "r²SCAN single point, 11 runs (10 atoms): from 11 s (120 k-points, light settings) to 32 s (120 k-points, spin-polarised, light settings) on 4 vCPUs (AMD EPYC), summing to 4.0 min.", "r²SCAN relaxation, 2 runs (10 atoms, 5 steps): 9 s (120 k-points) and 16 s (288 k-points) on 16 vCPUs (AMD EPYC).", "r²SCAN single point with band energies (10 atoms, 168 k-points, bands at 148 k-points): 14 s on 16 vCPUs (AMD EPYC).", "Together these used 28 vCPU-minutes."]}}